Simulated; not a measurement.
{"subject": "A step of wet etching: the Zr–O bond of Zr(OH)₃–OZr(OH)₃, attacked in water by NH₂OH, by its O, with 3 further water molecules", "context": "The cluster is a free molecule that stands for one site of ZrO₂, with no lattice to hold it. A metal starts with at most four neighbours here, fewer than it has in many solids, and so may react far more easily than its film. Its levels include its uptake of water, which is taken to be fast, so they aren't like for like with a nonmetal's. It can take up only the case's own few waters, which it shares with any second metal, so it may still have too few. The etchant is met in hydroxylamine strippers. Clusters and etchants are crossed systematically, so this needn't be a workable etch, and one step's rate isn't a film's etch rate.", "cluster_smiles": "[OH][Zr]([OH])([OH])[O:2][Zr:1]([OH])([OH])[OH]", "etchant_smiles": "[OH:3]N", "numbered_atoms": "1 is the centre, 2 leaves it, and 3 or an atom like it attacks. Protons on N, O, S and halogens are free to move, so the names are of the starting forms.", "total_charge": 0, "method": {"search": "A learned potential (OrbMol-v2), with a correction for the solvent that we fitted to DFT, searched at random for the complexes, intermediates and saddles, with protons passing directly or by way of the other molecules. It kept only paths on which the named etchant breaks the named bond, though a water may bind the centre too, and which leave the cluster's other bonds whole. So an attack by another of the molecules, on another bond or on a capping group may be faster. It also left out structures with a further bridge to a metal, which can be much lower. Most of that search ran on a quicker network that we taught to copy the potential, which then refined the lowest. A second search tried more of the waters on each metal, and other ways of sharing them and their protons, at the minima and saddles of the likelier paths, and a third did so again at those that then seemed to decide the barrier. DFT converged those that seemed clearly lower, and ωB97M-V chose among them. B3LYP-D4 binds each of a metal's ligands about 10 kJ/mol more weakly than ωB97M-V. That, and its liking for H₃O⁺, were then allowed for in choosing those forms, the paths and the side wells. All structures are closed shells, so no path by way of radicals, or of the solid's own electrons and holes, was searched.", "structures_and_vibrations": "B3LYP-D4 in PySCF, in a C-PCM continuum of water with SMD's radii (but at least 2 Å for metals), then converged the lowest candidates, followed each saddle downhill to both its ends by relaxations in short steps, and gave the vibrations, by differences of its forces. Its basis is def2-SVP on H to F, and def2-TZVP on heavier atoms without the main groups' f functions, with diffuse functions on N, chalcogens and halogens. Every structure, vibration and energy here is from DFT or beyond. ", "energies": "Final energies are single points by PySCF, in the def2-TZVPD basis with density fitting, in SMD's continuum of water at 25 °C, with SMD18's radii for Br and I and at least 2 Å for each metal. Elements past Kr have def2's scalar-relativistic core potentials, and there is no other relativity, no spin–orbit coupling and no counterpoise correction. The second continuum is C-PCM, with 1.2 times the van der Waals radii (1.32 Å for H, and at least 2.4 Å for metals) and no surface tensions. The values in a vacuum are on the same structures. There most ions with two or more negative charges don't bind their last electrons, which only the basis holds in. CCSD(T) is a composite estimate of its basis limit in a vacuum, with ωB97M-V's solvation energy added: Hartree–Fock in quadruple zeta, MP2's correlation extrapolated from triple and quadruple zeta (both by PySCF), and Psi4's DLPNO-CCSD(T) less its local MP2 in triple zeta, with its normal cut-offs, but for a tight one on pairs and looser ones on triples. The bases are jun-cc-pV(n+d)Z for H, B to F and Al to Cl, cc-pwCVnZ for the d block, and aug-cc-pwCVnZ less its highest diffuse shell for the heavier p block, with core potentials from Cu on. The d block's outer cores and the heavier p block's d shells are correlated, and other cores are frozen. On 14 small reactions of ours, the local approximation was 0.014 eV (0.6% of their mean size) from canonical CCSD(T) on average, and at most 0.04 eV (3%), and bound every complex a little too weakly.", "charges_and_bond_orders": "Charges, Wiberg's bond orders (both in intrinsic atomic orbitals) and frontier levels are ωB97M-V's in SMD. Atoms are numbered by their lines in that point's own structure, and angles are in degrees.", "free_energies": "A free energy adds to each method's energy the zero-point and thermal terms of a rigid rotor and harmonic oscillator, with Grimme's free-rotor entropy for soft modes, at 1 mol/L. Each state is the lowest arrangement that was found for it, with no symmetry number or entropy of conformers, so values are for one bond. Changes of conformer and of hydrogen bonds, the moves of protons away from an intermediate's centre or within the reactants' and products' complexes, and a metal's uptake of water are all taken to be fast.", "barriers_and_rates": "The barrier is the largest rise in free energy along the path, from the separate reactants, their complex, or any intermediate that is reached before that rise's top. B3LYP-D4, with estimated thermal terms, judges which minima off the path are so reached. But where such a minimum seemed deep enough to raise the barrier, and its way in lay within about 30 kJ/mol of that top, ωB97M-V at 25 °C settles it for all methods. Every method's barrier is along the path that is lowest by ωB97M-V, which needn't be its own lowest. Rates are Eyring's, with no tunnelling or recrossing. The continuum is that of pure water at 25 °C at every temperature, which is a rough stand-in for a hot or concentrated bath, and its own entropy is counted in the energy. Bringing molecules together costs a gas's entropy here, so a barrier from the separate reactants probably grows too fast with temperature, by roughly 15 kJ/mol in 100 K, and these rates give no reliable activation energy."}, "known_errors": "These calculations missed their check against measurements, in every method. On 31 measured rates of molecules in water, ωB97M-V's barriers are 13 kJ/mol (17%) off on average, which is over a hundredfold in rate. It orders 49 of 53 clearly different pairs of molecules' rates rightly, but its differences are about as far off as the measured ones are large. Against 19 etch rates of Si, Ge and their compounds, each taken as one site's barrier, it's 27 kJ/mol (30%) off, and orders only 16 of 21 clear pairs rightly, so it doesn't predict selectivities. Its 22 activation energies are 30 kJ/mol (51%) too low on average. No molecule tested an oxidation, fluoride's attack on Si, or any bond of Si or Ge but Si–O, and nothing tested HfO₂, ZrO₂, a low-k film or any III–V compound but AlN. For metals, ωB97M-V's barriers are 15 kJ/mol (29%) too low on average for eight exchanges on dissolved Al and Ga. Against nine etch rates of metals' oxides they are 44 (54%) too low, and order only 8 of 14 clear pairs rightly. In our own tests, three new searches in place of the one, with an earlier and less thorough way of following them up, moved 102 barriers by 4 kJ/mol (6%) on average, 13 of them by over 10, and by at most 26. Converging and vibrating the structures again in a triple-zeta basis on every atom moved 21 smaller cases' barriers by 1.2 kJ/mol (1.4%) on average, and by at most 4. The forces leave out the grid's response. Adding it, on a finer grid, moved 34 structures' free energies by 0.3 kJ/mol on average (0.4% of a typical barrier), and by at most 3.", "separate_reactants": {"about": "The zero of every level is the cluster alone at 1 mol/L, and the etchant together with its waters at 1 mol/L, each in the continuum. Its metal has taken up no more water there, so the other levels include any that it then binds.", "cluster": {"centre": "Zr6", "centre's_charge": 1.84, "centre's_neighbours": [{"atoms": "Zr6–O5", "group": "O(Zr), which leaves", "length_ang": 1.965, "bond_order": 0.93, "charge": -0.84, "hydrogen_bonds_accepted": 0}, {"atoms": "Zr6–O7", "group": "OH", "length_ang": 2.01, "bond_order": 0.8, "charge": -0.86, "hydrogen_bonds_accepted": 1, "angle_from_the_leaving_atom": 103}, {"atoms": "Zr6–O8", "group": "OH", "length_ang": 1.994, "bond_order": 0.86, "charge": -0.87, "hydrogen_bonds_accepted": 0, "angle_from_the_leaving_atom": 111}, {"atoms": "Zr6–O9", "group": "OH", "length_ang": 1.986, "bond_order": 0.89, "charge": -0.86, "hydrogen_bonds_accepted": 0, "angle_from_the_leaving_atom": 114}], "highest_filled_eV": -10.892, "lowest_empty_eV": 0.507}, "etchant_with_its_waters": {"molecules": "H₃NO + 3 H₂O", "highest_filled_eV": -10.059}}, "mechanism": "binding first: the metal takes a new group, beside its waters or in place of one, and the bond breaks afterwards", "lowest_path_found": [{"point": "the reactants' complex", "molecules": "Zr₂H₁₁O₁₀⁻ + H₄NO⁺", "free_energy_at_25_C_kJ_per_mol": {"ωB97M-V": -51.8, "PBE0-D3(BJ)": -38.5, "r²SCAN-D4": -58.5, "LC-ωPBE-D3(BJ)": -52.0, "ωB97M-V in C-PCM": -87.0}, "energy_without_thermal_terms_by_ωB97M-V_kJ_per_mol": -129.9, "centre": "Zr6", "centre's_charge": 1.75, "centre's_neighbours": [{"atoms": "Zr6–O5", "group": "O(Zr), which leaves", "length_ang": 1.936, "bond_order": 1.03, "charge": -0.85, "hydrogen_bonds_accepted": 0}, {"atoms": "Zr6–O7", "group": "OH", "length_ang": 2.061, "bond_order": 0.71, "charge": -0.86, "hydrogen_bonds_accepted": 1, "angle_from_the_leaving_atom": 97}, {"atoms": "Zr6–O8", "group": "OH₂", "length_ang": 2.308, "bond_order": 0.32, "charge": -0.75, "hydrogen_bonds_accepted": 0, "angle_from_the_leaving_atom": 89}, {"atoms": "Zr6–O9", "group": "OH", "length_ang": 2.065, "bond_order": 0.67, "charge": -0.88, "hydrogen_bonds_accepted": 1, "angle_from_the_leaving_atom": 105}, {"atoms": "Zr6–O13", "group": "OH", "length_ang": 2.021, "bond_order": 0.82, "charge": -0.88, "hydrogen_bonds_accepted": 0, "angle_from_the_leaving_atom": 115}]}, {"point": "saddle 1", "what": "Between the two ends of its descents, Zr6–O10 forms and H21 moves from O10 to O4.", "unstable_mode_per_cm": "116i", "that_mode_mostly_changes": ["Zr6–O10"], "free_energy_at_25_C_kJ_per_mol": {"ωB97M-V": -52.1, "PBE0-D3(BJ)": -30.7, "r²SCAN-D4": -54.3, "LC-ωPBE-D3(BJ)": -51.0, "ωB97M-V in C-PCM": -92.0}, "energy_without_thermal_terms_by_ωB97M-V_kJ_per_mol": -130.3, "note": "By ωB97M-V, with the thermal terms, it lies under a neighbouring minimum, and so is no barrier from that side.", "centre": "Zr6", "centre's_charge": 1.77, "centre's_neighbours": [{"atoms": "Zr6–O5", "group": "OH(Zr), which leaves", "length_ang": 2.145, "bond_order": 0.51, "charge": -0.83, "hydrogen_bonds_accepted": 0}, {"atoms": "Zr6–O7", "group": "OH", "length_ang": 2.009, "bond_order": 0.84, "charge": -0.87, "hydrogen_bonds_accepted": 0, "angle_from_the_leaving_atom": 148}, {"atoms": "Zr6–O8", "group": "OH", "length_ang": 2.112, "bond_order": 0.59, "charge": -0.86, "hydrogen_bonds_accepted": 2, "angle_from_the_leaving_atom": 81}, {"atoms": "Zr6–O9", "group": "OH", "length_ang": 2.093, "bond_order": 0.64, "charge": -0.9, "hydrogen_bonds_accepted": 1, "angle_from_the_leaving_atom": 81}, {"atoms": "Zr6–O10", "group": "OH(N)", "length_ang": 3.071, "bond_order": 0.07, "charge": -0.52, "hydrogen_bonds_accepted": 0, "angle_from_the_leaving_atom": 73}, {"atoms": "Zr6–O13", "group": "OH", "length_ang": 1.989, "bond_order": 0.9, "charge": -0.85, "hydrogen_bonds_accepted": 0, "angle_from_the_leaving_atom": 108}], "other_changing_bonds": [{"atoms": "O4–H21", "length_ang": 1.472, "bond_order": 0.22}, {"atoms": "O10–H21", "length_ang": 1.049, "bond_order": 0.62}]}, {"point": "intermediate 1", "what": "an intermediate with the bond whole, and a new group other than water on the metal", "molecules": "Zr₂H₁₅NO₁₁", "free_energy_at_25_C_kJ_per_mol": {"ωB97M-V": -97.9, "PBE0-D3(BJ)": -69.8, "r²SCAN-D4": -94.4, "LC-ωPBE-D3(BJ)": -95.5, "ωB97M-V in C-PCM": -140.5}, "energy_without_thermal_terms_by_ωB97M-V_kJ_per_mol": -169.5, "centre": "Zr6", "centre's_charge": 1.71, "centre's_neighbours": [{"atoms": "Zr6–O5", "group": "OH(Zr), which leaves", "length_ang": 2.166, "bond_order": 0.47, "charge": -0.83, "hydrogen_bonds_accepted": 0}, {"atoms": "Zr6–O7", "group": "OH", "length_ang": 2.011, "bond_order": 0.85, "charge": -0.87, "hydrogen_bonds_accepted": 0, "angle_from_the_leaving_atom": 95}, {"atoms": "Zr6–O8", "group": "OH₂", "length_ang": 2.279, "bond_order": 0.34, "charge": -0.73, "hydrogen_bonds_accepted": 0, "angle_from_the_leaving_atom": 76}, {"atoms": "Zr6–O9", "group": "OH", "length_ang": 2.017, "bond_order": 0.83, "charge": -0.87, "hydrogen_bonds_accepted": 0, "angle_from_the_leaving_atom": 154}, {"atoms": "Zr6–O10", "group": "O(N)", "length_ang": 2.232, "bond_order": 0.41, "charge": -0.61, "hydrogen_bonds_accepted": 1, "angle_from_the_leaving_atom": 80}, {"atoms": "Zr6–O13", "group": "OH", "length_ang": 2.057, "bond_order": 0.73, "charge": -0.89, "hydrogen_bonds_accepted": 0, "angle_from_the_leaving_atom": 95}], "imaginary_modes_counted_as_real_per_cm": ["5i"]}, {"point": "saddle 2", "what": "Between the two ends of its descents, Zr6–O5 breaks.", "unstable_mode_per_cm": "56i", "that_mode_mostly_changes": ["O5–Zr6"], "free_energy_at_25_C_kJ_per_mol": {"ωB97M-V": -44.0, "PBE0-D3(BJ)": -25.7, "r²SCAN-D4": -46.4, "LC-ωPBE-D3(BJ)": -44.8, "ωB97M-V in C-PCM": -75.4}, "energy_without_thermal_terms_by_ωB97M-V_kJ_per_mol": -115.2, "centre": "Zr6", "centre's_charge": 1.77, "centre's_neighbours": [{"atoms": "Zr6–O5", "group": "OH(Zr), which leaves", "length_ang": 3.341, "bond_order": 0.04, "charge": -0.86, "hydrogen_bonds_accepted": 1}, {"atoms": "Zr6–O7", "group": "OH", "length_ang": 2.1, "bond_order": 0.61, "charge": -0.87, "hydrogen_bonds_accepted": 1, "angle_from_the_leaving_atom": 76}, {"atoms": "Zr6–O8", "group": "OH", "length_ang": 2.073, "bond_order": 0.65, "charge": -0.86, "hydrogen_bonds_accepted": 1, "angle_from_the_leaving_atom": 78}, {"atoms": "Zr6–O9", "group": "OH", "length_ang": 1.987, "bond_order": 0.91, "charge": -0.84, "hydrogen_bonds_accepted": 0, "angle_from_the_leaving_atom": 173}, {"atoms": "Zr6–O10", "group": "O(N)", "length_ang": 2.146, "bond_order": 0.54, "charge": -0.63, "hydrogen_bonds_accepted": 0, "angle_from_the_leaving_atom": 67}, {"atoms": "Zr6–O13", "group": "OH", "length_ang": 2.021, "bond_order": 0.81, "charge": -0.88, "hydrogen_bonds_accepted": 0, "angle_from_the_leaving_atom": 76}]}, {"point": "the products' complex", "molecules": "ZrH₈O₆ + ZrH₇NO₅", "free_energy_at_25_C_kJ_per_mol": {"ωB97M-V": -71.5, "PBE0-D3(BJ)": -53.1, "r²SCAN-D4": -75.3, "LC-ωPBE-D3(BJ)": -70.2, "ωB97M-V in C-PCM": -112.5}, "energy_without_thermal_terms_by_ωB97M-V_kJ_per_mol": -138.7, "centre": "Zr6", "centre's_charge": 1.73, "centre's_neighbours": [{"atoms": "Zr6–O5", "group": "OH₂(Zr), which leaves", "length_ang": 3.819, "bond_order": 0, "charge": -0.73, "hydrogen_bonds_accepted": 0}, {"atoms": "Zr6–O7", "group": "OH", "length_ang": 2.06, "bond_order": 0.69, "charge": -0.84, "hydrogen_bonds_accepted": 1}, {"atoms": "Zr6–O8", "group": "OH", "length_ang": 2.051, "bond_order": 0.69, "charge": -0.85, "hydrogen_bonds_accepted": 1}, {"atoms": "Zr6–O9", "group": "OH", "length_ang": 2.007, "bond_order": 0.84, "charge": -0.87, "hydrogen_bonds_accepted": 0}, {"atoms": "Zr6–O10", "group": "O(N)", "length_ang": 2.083, "bond_order": 0.64, "charge": -0.61, "hydrogen_bonds_accepted": 0}, {"atoms": "Zr6–N11", "group": "NH₂(O)", "length_ang": 2.266, "bond_order": 0.4, "charge": -0.4, "hydrogen_bonds_accepted": 0}, {"atoms": "Zr6–O13", "group": "OH₂", "length_ang": 2.266, "bond_order": 0.36, "charge": -0.73, "hydrogen_bonds_accepted": 0}]}], "barrier": {"at_25_C_kJ_per_mol": {"ωB97M-V": 53.9, "PBE0-D3(BJ)": 44.1, "r²SCAN-D4": 48.0, "LC-ωPBE-D3(BJ)": 50.7, "ωB97M-V in C-PCM": 65.1}, "range_over_the_methods_kJ_per_mol": 21.0, "that_range_as_percent_of_ωB97M-V's_barrier": 39, "by_ωB97M-V_it_runs": "from intermediate 1 to saddle 2", "its_parts_by_ωB97M-V_kJ_per_mol": {"energy_in_a_vacuum": 78.8, "the_continuum": -24.6, "zero_point_energy": -1.2, "thermal_enthalpy": -1.8, "minus_T_times_entropy": 2.6}, "the_same_rise_by_the_structures'_B3LYP-D4_kJ_per_mol": 48.0}, "rates": [{"celsius": 25, "barrier_by_ωB97M-V_kJ_per_mol": 53.9, "log10_of_the_rate_per_second_with_1_mol_per_L_of_etchant": {"ωB97M-V": 3.4, "PBE0-D3(BJ)": 5.1, "r²SCAN-D4": 4.4, "LC-ωPBE-D3(BJ)": 3.9, "ωB97M-V in C-PCM": 1.4}}, {"celsius": 80, "barrier_by_ωB97M-V_kJ_per_mol": 54.6, "log10_of_the_rate_per_second_with_1_mol_per_L_of_etchant": {"ωB97M-V": 4.8, "PBE0-D3(BJ)": 6.2, "r²SCAN-D4": 5.7, "LC-ωPBE-D3(BJ)": 5.3, "ωB97M-V in C-PCM": 3.1}}], "other_minima": [{"point": "intermediate 2", "what": "an intermediate with the bond whole, and a new group other than water on the metal", "molecules": "Zr₂H₁₅NO₁₁", "free_energy_at_25_C_kJ_per_mol": {"ωB97M-V": -88.8, "PBE0-D3(BJ)": -62.2, "r²SCAN-D4": -87.1, "LC-ωPBE-D3(BJ)": -84.8, "ωB97M-V in C-PCM": -131.8}, "energy_without_thermal_terms_by_ωB97M-V_kJ_per_mol": -161.1, "centre": "Zr6", "centre's_charge": 1.67, "centre's_neighbours": [{"atoms": "Zr6–O5", "group": "O(Zr), which leaves", "length_ang": 2.049, "bond_order": 0.72, "charge": -0.86, "hydrogen_bonds_accepted": 1}, {"atoms": "Zr6–O7", "group": "OH", "length_ang": 2.035, "bond_order": 0.79, "charge": -0.89, "hydrogen_bonds_accepted": 0, "angle_from_the_leaving_atom": 159}, {"atoms": "Zr6–O8", "group": "OH", "length_ang": 2.095, "bond_order": 0.62, "charge": -0.87, "hydrogen_bonds_accepted": 1, "angle_from_the_leaving_atom": 91}, {"atoms": "Zr6–O9", "group": "OH₂", "length_ang": 2.378, "bond_order": 0.27, "charge": -0.75, "hydrogen_bonds_accepted": 0, "angle_from_the_leaving_atom": 82}, {"atoms": "Zr6–O10", "group": "O(N)", "length_ang": 2.219, "bond_order": 0.46, "charge": -0.65, "hydrogen_bonds_accepted": 0, "angle_from_the_leaving_atom": 80}, {"atoms": "Zr6–O13", "group": "OH", "length_ang": 2.027, "bond_order": 0.81, "charge": -0.89, "hydrogen_bonds_accepted": 0, "angle_from_the_leaving_atom": 100}], "imaginary_modes_counted_as_real_per_cm": ["17i"]}], "net_reaction": {"about": "That bond's reaction with the neutral reagent, between separate molecules in the continuum with no explicit water, each at 1 mol/L but for water, which is pure. Against eight measured equilibria, ωB97M-V's net reactions are 28 kJ/mol (109%) too favourable for the four in which HF replaces a borate's OH, and 6 (47%) off on average for the rest.", "smiles": "NO + [OH][Zr]([OH])([OH])[O][Zr]([OH])([OH])[OH] >> N[O][Zr]([OH])([OH])[OH] + [OH][Zr]([OH])([OH])[OH]", "free_energy_at_25_C_kJ_per_mol": {"ωB97M-V": -12.9, "PBE0-D3(BJ)": -12.8, "r²SCAN-D4": -16.1, "LC-ωPBE-D3(BJ)": -14.9, "CCSD(T)": -8.0, "ωB97M-V in C-PCM": -21.9}, "energy_without_thermal_terms_by_ωB97M-V_kJ_per_mol": -0.3}, "other_saddles_or_held_points": {"about": "These are the structures' own B3LYP-D4 energies, with no thermal terms, above the reactants' complex. None is on the paths above.", "list": [{"between": ["intermediate 2", "intermediate 1"], "is_a_saddle": true, "energy_kJ_per_mol": 3.8, "changing_bonds_ang": ["O–H 1.17", "N–H 1.33"]}, {"between": ["the reactants' complex", "intermediate 2"], "is_a_saddle": true, "energy_kJ_per_mol": 15.1, "changing_bonds_ang": ["O–H 1.47", "Zr–O 3.12", "O–H 1.05"]}]}, "starts_in_the_search": 7951, "series": ["M(OH)₃–OM(OH)₃, in which what changes is the element M", "Zr(OH)₃–OZr(OH)₃ with each etchant"], "structures_ang": {"the separate cluster": ["O -2.193 0.197 0.410", "Zr -0.830 1.626 0.613", "O -0.705 2.315 2.484", "O -1.152 3.175 -0.607", "O 0.803 0.642 0.095", "Zr 1.154 -1.198 -0.498", "O -0.678 -2.026 -0.481", "O 2.355 -2.143 0.782", "O 2.017 -1.304 -2.283", "H -1.859 -0.671 0.086", "H -0.730 1.782 3.292", "H -1.416 3.128 -1.537", "H -1.011 -2.685 -1.108", "H 2.250 -2.194 1.743", "H 1.997 -0.644 -2.992"], "the reactants' complex": ["O 0.151 3.372 1.333", "Zr 0.468 1.381 1.188", "O -1.269 0.800 2.313", "O 1.644 1.203 2.845", "O -0.590 0.905 -0.505", "Zr -0.348 -0.242 -2.046", "O -1.989 -1.442 -1.709", "O 1.662 0.812 -2.461", "O 0.976 -1.704 -1.434", "O -2.766 -1.050 1.625", "N -1.899 -1.938 0.978", "O 0.841 -1.032 1.135", "O -0.905 0.563 -3.815", "O 2.176 1.480 -0.075", "H -0.387 3.908 0.734", "H -1.198 0.803 3.278", "H 2.113 0.474 3.269", "H -2.278 -2.158 -2.293", "H 1.606 1.606 -3.015", "H 3.079 1.533 0.264", "H -2.154 -0.233 1.931", "H -2.117 -2.897 1.275", "H -0.905 -1.726 1.215", "H 1.038 -1.373 0.212", "H 1.528 -1.379 1.724", "H -2.000 -1.850 -0.078", "H -0.339 0.792 -4.564", "H 1.986 1.123 -1.528", "H 1.874 -1.732 -1.795"], "saddle 1": ["O 1.128 2.241 2.412", "Zr -0.209 0.799 1.943", "O -1.018 0.667 3.787", "O -0.991 -1.052 1.274", "O 0.708 0.767 -0.106", "Zr 1.105 -0.700 -1.620", "O 0.459 -2.269 -2.695", "O 1.457 -1.891 0.089", "O 0.073 0.705 -2.779", "O -1.912 -0.763 -1.048", "N -2.187 0.589 -1.308", "O -1.725 1.870 1.033", "O 2.976 -0.446 -2.248", "O 1.558 -0.659 2.353", "H 2.059 2.375 2.196", "H -1.682 0.047 4.117", "H -0.306 -1.681 0.978", "H 2.410 -0.225 2.515", "H 1.627 -2.838 -0.010", "H 0.862 1.669 -0.427", "H -1.607 -0.846 -0.047", "H -1.455 0.904 -2.002", "H -2.103 1.165 -0.412", "H -2.504 2.141 1.540", "H -0.417 -2.676 -2.714", "H -3.133 0.673 -1.700", "H 3.240 0.186 -2.933", "H 1.669 -1.221 1.515", "H -0.082 0.469 -3.706"], "intermediate 1": ["O 1.027 2.422 2.466", "Zr -0.052 0.809 1.949", "O -0.952 0.487 3.727", "O -1.286 -1.076 1.227", "O 0.766 0.810 -0.105", "Zr 0.804 -0.524 -1.811", "O 2.678 -0.039 -2.359", "O 1.538 -1.828 -0.091", "O 0.569 -2.303 -2.733", "O -1.380 -0.574 -1.352", "N -2.042 0.653 -1.422", "O -1.679 1.763 1.033", "O 0.042 0.852 -3.135", "O 1.407 -0.697 2.211", "H 1.947 2.473 2.758", "H -1.579 -0.193 4.003", "H -0.821 -1.912 1.386", "H 1.516 -1.463 0.865", "H 1.415 -2.787 -0.063", "H 1.327 1.587 -0.251", "H -1.390 -1.010 0.233", "H -1.587 1.206 -2.177", "H -1.965 1.168 -0.487", "H -2.514 1.828 1.518", "H 3.049 0.752 -2.770", "H -3.033 0.503 -1.655", "H 0.594 1.535 -3.540", "H 1.341 -1.288 2.974", "H 0.257 -3.155 -2.401"], "saddle 2": ["O 1.475 -3.155 -0.929", "Zr 0.835 -1.387 -1.677", "O -0.355 -2.122 -3.141", "O 2.436 -0.951 -2.853", "O -0.762 -1.117 -0.357", "Zr -1.219 1.651 1.457", "O 0.854 1.319 1.523", "O -0.771 2.418 -0.417", "O -1.484 3.151 2.733", "O -1.259 -0.140 2.638", "N -0.515 -1.260 2.284", "O 2.038 -0.413 0.044", "O -3.083 1.162 0.847", "O 0.331 0.813 -2.132", "H 2.133 -3.266 -0.229", "H -0.100 -2.209 -4.070", "H 2.775 -0.117 -3.202", "H 1.230 1.175 2.404", "H -1.520 2.800 -0.899", "H -0.090 1.437 -1.450", "H 1.578 0.294 0.622", "H 0.471 -1.151 2.564", "H -1.575 -0.645 -0.586", "H -2.325 3.597 2.908", "H -0.567 -1.379 1.219", "H -0.894 -2.091 2.758", "H -3.533 0.312 0.750", "H 2.908 -0.060 -0.193", "H 0.989 1.333 -2.616"], "the products' complex": ["O -2.844 -1.360 -2.721", "Zr -0.912 -0.827 -2.482", "O -0.878 0.896 -3.562", "O -0.145 -2.047 -3.893", "O -1.554 0.627 -0.805", "Zr 0.886 0.406 2.124", "O 1.871 0.911 0.387", "O -1.116 0.185 1.740", "O 2.152 -0.345 3.488", "O 1.068 2.440 2.533", "N 0.286 1.991 3.628", "O -0.555 -2.080 -0.826", "O 0.920 -1.654 1.181", "O 1.233 -0.220 -1.857", "H -3.603 -0.982 -2.256", "H -0.460 1.747 -3.382", "H 0.146 -1.791 -4.779", "H 2.111 1.838 0.244", "H -1.815 0.538 2.308", "H -1.306 -2.618 -0.536", "H -0.618 2.474 3.640", "H 1.730 0.254 -2.540", "H -1.468 1.581 -0.946", "H 1.933 -0.913 4.240", "H -1.414 0.457 0.179", "H 0.777 2.160 4.511", "H 0.326 -1.840 0.350", "H 1.784 -2.058 1.010", "H 1.466 0.229 -0.976"], "intermediate 2": ["O -1.449 1.417 -2.275", "Zr -1.252 -0.189 -1.040", "O 0.498 -0.882 -1.930", "O -2.126 -1.703 -2.671", "O -0.340 0.680 0.482", "Zr 1.165 0.376 1.838", "O 3.050 0.311 2.604", "O 0.628 -1.640 2.022", "O 2.308 -0.341 -0.120", "O 1.743 2.384 1.090", "N 0.936 2.982 0.132", "O -3.189 -0.283 -0.427", "O 0.256 1.038 3.525", "O -1.048 -2.208 0.143", "H -2.268 1.916 -2.397", "H 0.602 -1.723 -2.395", "H -3.050 -1.583 -2.942", "H -0.386 -2.071 0.906", "H 1.264 -2.327 2.264", "H -1.622 -1.824 -3.491", "H 1.675 -0.611 -0.860", "H 0.563 3.881 0.469", "H 0.144 2.323 -0.070", "H 2.931 -1.073 -0.007", "H -3.860 -0.965 -0.558", "H 1.461 3.160 -0.737", "H -0.698 1.098 3.668", "H 3.936 0.375 2.226", "H -1.870 -2.514 0.553"]}, "run_times": ["search by a learned potential (OrbMol-v2) plus a model of solvation (29 atoms): 715 s on 32 vCPUs (Intel Xeon).", "convergence of saddles, with the descents to their ends, by B3LYP-D4 in C-PCM water, in PySCF, 11 runs (29 atoms): 924 to 7,603 s each on 16 vCPUs (AMD EPYC, Intel Xeon).", "relaxation of the lowest candidates by B3LYP-D4 in C-PCM water, in PySCF, 8 runs (29 atoms): 345 to 1,184 s each on 16 vCPUs (AMD EPYC, Intel Xeon).", "search by a learned potential (OrbMol-v2) plus a model of solvation, 7 runs (5 to 29 atoms): 11 to 1,807 s each on 16 vCPUs (AMD EPYC, Intel Xeon).", "vibrations by B3LYP-D4 in C-PCM water, in PySCF, 6 runs (29 atoms): 924 to 1,134 s each on 32 vCPUs (AMD EPYC).", "def2-TZVPD single points in PySCF, in four functionals in SMD water, and in ωB97M-V also in C-PCM and a vacuum, 12 runs (29 atoms): 930 to 2,033 s each on 8 vCPUs (AMD EPYC, Intel Xeon).", "relaxation of the lowest candidates by B3LYP-D4 in C-PCM water, in PySCF (15 atoms): 233 s on 8 vCPUs (AMD EPYC).", "vibrations by B3LYP-D4 in C-PCM water, in PySCF (15 atoms): 340 s on 16 vCPUs (AMD EPYC).", "relaxation of the lowest candidates by B3LYP-D4 in C-PCM water, in PySCF, 6 runs (5 to 14 atoms): 19 to 171 s each on 4 vCPUs (AMD EPYC).", "vibrations by B3LYP-D4 in C-PCM water, in PySCF, 6 runs (5 to 14 atoms): 11 to 271 s each on 4 vCPUs (AMD EPYC, Intel Xeon).", "def2-TZVPD single points in PySCF, in four functionals in SMD water, and in ωB97M-V also in C-PCM and a vacuum, 7 runs (5 to 15 atoms): 28 to 511 s each on 4 vCPUs (AMD EPYC, Intel Xeon).", "search by a learned potential (OrbMol-v2) plus a model of solvation, 2 runs (5 to 9 atoms): 72 to 228 s each on 4 vCPUs (AMD EPYC)."]}